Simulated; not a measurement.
{"formula": "Ni2IrTe4", "space_group": "C2/m", "property": "Mössbauer parameters", "of": {"nucleus": "193Ir"}, "method": {"name": "r²SCAN", "program": "dft", "known_error": "These runs use's own PAW data, which differ from the ground state's."}, "notes": ["Spin–orbit coupling is left out, which can move the gradients at and beside Ir and Te. In our tests it moved some heavy elements' by next to nothing, and Bi's in Bi₂Se₃ by over half."], "values": {"sites": {"Ir": {"isomer_shift_mm_per_s": -1.09, "quadrupole_splitting_mm_per_s": -0.7, "Vzz_1e21_V_per_m2": -4.51, "asymmetry": 0.25, "Vzz_axis": "along b"}}}, "structure": {"cell": {"a": 12.595, "b": 4.033, "c": 6.672, "beta": 119.5}, "sites": [["Ni", "4i", 0.2623, 0, 0.285], ["Ir", "2a", 0, 0, 0], ["Te", "4i", 0.1224, 0, 0.467], ["Te", "4i", 0.3652, 0, 0.0224]], "relaxed_in": "r²SCAN", "starting_structure": "a calculated one from the Alexandria database"}, "ground_state": {"method": "r²SCAN", "program": "dft", "energy_above_hull_meV_per_atom": 84, "magnetic_order": "none"}, "notes_on_the_results": {"notes": ["The parameters are for atoms at rest. Velocities are for the γ ray of 73 keV. The splitting has the sign of eQVzz, for the ground level's tabulated quadrupole moment Q of +751 mb (Stone, IAEA, INDC(NDS)-0833, 2021).", "By Löwdin's projections in the DFT code, Ir's d orbitals hold 8.20 electrons, and dxy + dx²−y² − (dxz + dyz)/2 − dz² is −0.01, with z along the axis of Vzz. These counts move charge from anions to cations, so they compare only between sites with like neighbours, and to about 0.03 electron. A positive imbalance makes Vzz more positive, but uneven p orbitals, which aren't counted, often outweigh it.", "The isomer shift is against Ir metal, from the density at the nucleus by a straight line that is fitted to the measured shifts of 7 sites. So few sites make the known error itself unsure, and five of them are complex ions, which we calculated in salts of our own choice."]}, "run_times": {"this_property": ["r²SCAN single point with electric field gradients (7 atoms, 2,880 k-points): 42 s on 16 vCPUs (Intel Xeon).", "r²SCAN single point with electric field gradients on a coarser k-mesh as a check (7 atoms, 1,296 k-points): 84 s on 4 vCPUs (Intel Xeon).", "r²SCAN single point (7 atoms, 648 k-points): 17 s on 16 vCPUs (Intel Xeon).", "Together these used 21 vCPU-minutes."]}}